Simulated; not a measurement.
{"reaction": "WO2I2 + H2 → WO2HI + HI", "what": "Exchange of I in diiododioxotungsten with H2, in the gas", "about": "Each species is calculated as one uncharged molecule in vacuum, in its lowest form found, whatever its form in a real solid, liquid or vapour. Molecules are chosen to fill series, and some have never been made.", "series": ["Exchange of X in WO2X2 with H2, in the gas", "Exchange of I in WO2I2 with a co-reactant, in the gas"], "method": {"program": "The DFT code, in Gaussian basis sets, with all electrons and scalar relativity (X2C).", "structures": "Shapes, conformers and spins were searched with the learned potential OrbMol-v2. The lowest few of each spin were then relaxed in PBE0-D3(BJ), which also gave the harmonic vibrations. That used x2c-TZVPPall on C and H, and the energies' basis on other atoms.", "energies": "Single points on those structures, each with a search for lower electronic states, in x2c-TZVPPall (quadruple zeta from K on) with added diffuse functions, and with no counterpoise correction. Open shells are unrestricted, and so is a singlet where that lowers it. Each species has the spin that is lowest in ωB97M-V, which is the main method. ωB97M(2) is a double hybrid.", "CCSD(T)": "On restricted Hartree–Fock orbitals, in x2c-TZVPPall, plus MP2's change on going to x2c-QZVPPall with added diffuse functions. Hf to Hg instead have cc-pwCVTZ-PP and cc-pwCVQZ-PP, with core potentials. The valence is correlated, with any shells just under it, and the rest is frozen. It isn't extrapolated to a complete basis.", "thermal_terms": "An ideal gas at 1 bar, of rigid rotors with PBE0-D3(BJ)'s unscaled harmonic vibrations. The entropy of modes under about 100 cm⁻¹ is damped by Grimme's formula. Only one conformer counts, so entropies and free energies of floppy molecules are rough. All the methods share these terms, and the spin–orbit shift.", "charges_and_bond_orders": "Intrinsic charges and spin populations come from the DFT code's own form of intrinsic atomic orbitals, and bond orders are Wiberg–Mayer indices in similar orbitals.", "spin_orbit_coupling": "Its shift is that of self-consistent two-component PBE0, in a triple-zeta basis with spin–orbit core potentials on heavy atoms. A light degenerate radical has its first-order lowering instead, and a free F, Cl or Br atom has its hydride's shift plus that lowering (an atom's from the DFT code's built-in PBE atom)."}, "check_against_measurements": "This reaction counts as unchecked, as the check had too few cases like it. On 30 measured exchange enthalpies (nearly all the mean, per ligand, of replacing all of a centre's halides, methyls or hydrides with HF or water), ωB97M-V is off by a mean of 5 kJ/mol (11%), and passes the marks that were set beforehand.", "check_of_the_search": "Of 139 random reactions that were searched again, with 2.5 times the effort and other random starts, 0 of 263 species and 2 of 32 saddles came out over 4 kJ/mol lower. The largest fall in a barrier was 41 kJ/mol (13%). The reaction enthalpies moved by a mean of 0.1 kJ/mol (0.04%). That leaves out 1 whose repeat hadn't ended.", "products_less_reactants": {"enthalpy_at_298_K_kJ_per_mol": {"ωB97M-V": 109.0, "PBE0-D3(BJ)": 119.8, "r²SCAN-D4": 128.2, "ωB97M(2)": 126.4, "CCSD(T)": 123.1}, "agreement": "The 5 values agree on its sign. They span 19 kJ/mol, or 18% of ωB97M-V's.", "its_parts_kJ_per_mol": {"ωB97M-V electronic energy": 107.7, "spin–orbit shift": 0.8, "PBE0-D3(BJ) zero-point energy": 4.8, "heating to 298 K": -4.2}, "PBE0-D3(BJ)_entropy_at_298_K_J_per_mol_K": 37, "ωB97M-V_Gibbs_energy_at_1_bar_kJ_per_mol": {"298 K": 98, "500 K": 90, "700 K": 83}, "D3(BJ)_dispersion's_part_of_PBE0's_value_kJ_per_mol": 6.8}, "barrier": {"path": "One step, in the reactant's spin, in which one molecule of the co-reactant binds to the centre, and passes a hydrogen to the leaving ligand's donor atom. No other mechanism was searched, and one may be faster.", "search": "It's the lowest found in 16 tries with the learned potential OrbMol-v2, refined in PBE0-D3(BJ). It was followed downhill to both sides in PBE0-D3(BJ) too.", "check_against_measurements": "This kind of step is unchecked, as the check had no such case. A check on 9 measured activation energies (of β-hydride elimination from alkyls of B, Al and Ga, and of the decay of SiH4, Si2H6 and GeH4) missed its marks, as only 5 gave a saddle in PBE0. With ωB97M-V added for such saddles, 9 of the same cases give one, and ωB97M-V is off by a mean of 10 kJ/mol (6.3%), and most on Si2H6, whose saddle lies under its products. Its changes between like molecules are 83% off, and too few are clear for a verdict.", "from_the_separate_reactants_to_the_saddle_without_tunnelling": {"enthalpy_at_298_K_kJ_per_mol": {"ωB97M-V": 145.7, "PBE0-D3(BJ)": 133.9, "r²SCAN-D4": 140.2, "ωB97M(2)": 152.3, "CCSD(T)": 151.3}, "agreement": "The 5 values agree on its sign. They span 18 kJ/mol, or 13% of ωB97M-V's.", "its_parts_kJ_per_mol": {"ωB97M-V electronic energy": 145.8, "spin–orbit shift": 1.5, "PBE0-D3(BJ) zero-point energy": 6.2, "heating to 298 K": -7.7}, "PBE0-D3(BJ)_entropy_at_298_K_J_per_mol_K": -112, "ωB97M-V_Gibbs_energy_at_1_bar_kJ_per_mol": {"298 K": 179, "500 K": 203, "700 K": 228}, "D3(BJ)_dispersion's_part_of_PBE0's_value_kJ_per_mol": -5.3}, "saddle_in_PBE0-D3(BJ)": {"imaginary_wavenumber_cm⁻¹": 125, "breaking": [{"bond": "H–H", "length_Å": 1.233, "order": 0.2}, {"bond": "W–I", "length_Å": 3.23, "order": 0.29}], "forming": [{"bond": "I–H", "length_Å": 1.739, "order": 0.68}, {"bond": "W–H", "length_Å": 1.763, "order": 0.54}], "moving_hydrogen's_intrinsic_charge_e": 0.07, "centre's_intrinsic_charge_e": 1.47, "atoms_Å": "W 0.000 0.000 0.000; O 0.809 -0.526 -1.385; O 1.033 1.067 0.791; I -2.146 -0.728 2.303; I -2.056 1.326 -1.003; H 0.311 -1.493 0.884; H -0.685 -1.355 1.597"}}, "rates": {"method": "Transition-state theory for this one path, with no tunnelling or recrossing, for a free precursor molecule in 100 Pa of the co-reactant. It's capped where the step or its reverse would outrun the collisions of hard spheres 5 Å across. It's the forward rate alone, in the high-pressure limit, so a small molecule at a reactor's pressure can be far slower, and a surface far faster. The rates aren't checked against measurements, and an error of 10 kJ/mol changes one 8-fold at 300 °C. The methods share their entropies, whose error can be tenfold too, and isn't in the spread.", "200 °C": {"log10_of_the_rate_per_s": {"ωB97M-V": -12.1, "PBE0-D3(BJ)": -10.8, "r²SCAN-D4": -11.5, "ωB97M(2)": -12.8, "CCSD(T)": -12.7}, "spread_across_methods_in_powers_of_ten": 2.0, "in_ωB97M-V": {"set_by": "the saddle", "ΔH_kJ_per_mol": 143, "log10_of_the_prefactor_of_exp(−ΔH/RT)_per_s": 3.7}}, "300 °C": {"log10_of_the_rate_per_s": {"ωB97M-V": -9.3, "PBE0-D3(BJ)": -8.2, "r²SCAN-D4": -8.8, "ωB97M(2)": -9.9, "CCSD(T)": -9.8}, "spread_across_methods_in_powers_of_ten": 1.7, "in_ωB97M-V": {"set_by": "the saddle", "ΔH_kJ_per_mol": 143, "log10_of_the_prefactor_of_exp(−ΔH/RT)_per_s": 3.7}}, "400 °C": {"log10_of_the_rate_per_s": {"ωB97M-V": -7.3, "PBE0-D3(BJ)": -6.4, "r²SCAN-D4": -6.9, "ωB97M(2)": -7.8, "CCSD(T)": -7.7}, "spread_across_methods_in_powers_of_ten": 1.4, "in_ωB97M-V": {"set_by": "the saddle", "ΔH_kJ_per_mol": 142, "log10_of_the_prefactor_of_exp(−ΔH/RT)_per_s": 3.7}}}, "species": [{"species": "WO2I2", "name": "diiododioxotungsten", "formula": "I2O2W", "spin": "singlet", "starts_relaxed": {"by the learned potential": 16, "by DFT, until clearly higher": 3}, "in_PBE0-D3(BJ)": {"bonds_to_the_centre": [{"ligand": "O", "count": 2, "distances_Å": {"W–O": 1.687}, "bond_order": 1.85, "relaxed_force_constant_N_per_m": 925, "ligand's_intrinsic_charge_e": -0.52}, {"ligand": "I", "count": 2, "distances_Å": {"W–I": 2.601}, "bond_order": 0.97, "relaxed_force_constant_N_per_m": 209, "ligand's_intrinsic_charge_e": -0.21}], "angles_degrees": {"I–W–I": [113], "I–W–O": [109], "O–W–O": [107]}, "centre's_charge_e": {"intrinsic": 1.46, "Bader": 2.39}, "dipole_moment_D": 2.52, "highest_filled_level_eV": -8.41, "orbital_gap_eV": 4.86, "zero_point_energy_kJ_per_mol": 20.7, "entropy_at_298_K_J_per_mol_K": 380, "strongest_harmonic_infrared_bands_[cm⁻¹,km/mol]": [[199, 2], [266, 47], [363, 3], [1019, 134], [1066, 113]], "atoms_Å": "W 0.000 0.000 0.000; O 1.248 -0.893 -0.699; O 0.538 1.594 0.129; I -0.477 -0.930 2.382; I -2.075 -0.071 -1.566"}}, {"species": "H2", "name": "hydrogen", "formula": "H2", "smiles": "[H][H]", "spin": "singlet"}, {"species": "WO2HI", "name": "hydridoiododioxotungsten", "formula": "HIO2W", "spin": "singlet", "starts_relaxed": {"by the learned potential": 16, "by DFT, until clearly higher": 3}, "in_PBE0-D3(BJ)": {"bonds_to_the_centre": [{"ligand": "O", "count": 2, "distances_Å": {"W–O": 1.686}, "bond_order": 1.88, "relaxed_force_constant_N_per_m": 933, "ligand's_intrinsic_charge_e": -0.52}, {"ligand": "H", "count": 1, "distances_Å": {"W–H": 1.709}, "bond_order": 0.79, "relaxed_force_constant_N_per_m": 242, "ligand's_intrinsic_charge_e": -0.22}, {"ligand": "I", "count": 1, "distances_Å": {"W–I": 2.603}, "bond_order": 0.97, "relaxed_force_constant_N_per_m": 207, "ligand's_intrinsic_charge_e": -0.24}], "angles_degrees": {"H–W–I": [113], "H–W–O": [103], "I–W–O": [114], "O–W–O": [108]}, "centre's_charge_e": {"intrinsic": 1.51, "Bader": 2.44}, "dipole_moment_D": 2.64, "highest_filled_level_eV": -8.72, "orbital_gap_eV": 5.18, "zero_point_energy_kJ_per_mol": 37.9, "entropy_at_298_K_J_per_mol_K": 341, "strongest_harmonic_infrared_bands_[cm⁻¹,km/mol]": [[151, 10], [211, 16], [1027, 160], [1077, 108], [2043, 67]], "atoms_Å": "W 0.000 0.000 0.000; O -0.008 -1.420 -0.909; O -1.595 0.489 0.244; H 0.597 1.162 -1.103; I 1.413 -0.145 2.182"}}, {"species": "HI", "name": "hydrogen iodide", "formula": "HI", "smiles": "I", "spin": "singlet"}], "run_times": ["search over shapes, conformers and spins, with the learned potential OrbMol-v2, 4 runs (2 to 5 atoms): 10 to 20 s each on 4 vCPUs (AMD EPYC).", "PBE0-D3(BJ) relaxations and vibrations, in the DFT code (5 atoms): 367 s on 8 vCPUs (AMD EPYC).", "single points in four functionals, with PBE0's charges and bond orders, in the DFT code, 2 runs (5 to 7 atoms): 61 to 98 s each on 8 vCPUs (AMD EPYC).", "PBE0-D3(BJ) relaxations and vibrations, in the DFT code, 3 runs (2 to 5 atoms): 3 to 366 s each on 4 vCPUs (AMD EPYC).", "single points in four functionals, with PBE0's charges and bond orders, in the DFT code, 3 runs (2 to 5 atoms): 8 to 58 s each on 4 vCPUs (AMD EPYC).", "PBE0 single points without and with spin–orbit coupling, in the DFT code, 5 runs (2 to 7 atoms): 3 to 10 s each on 4 vCPUs (AMD EPYC).", "CCSD(T) in a triple-zeta basis, and MP2 in a quadruple-zeta one, in the DFT code, 3 runs (5 to 7 atoms): 19 to 73 s each on 16 vCPUs (AMD EPYC).", "CCSD(T) in a triple-zeta basis, and MP2 in a quadruple-zeta one, in the DFT code, 2 runs (2 atoms): 3 s each on 4 vCPUs (AMD EPYC).", "search for the saddle point, with the learned potential OrbMol-v2 (7 atoms): 89 s on 4 vCPUs (AMD EPYC).", "PBE0-D3(BJ) saddle search and vibrations, in the DFT code (7 atoms): 901 s on 8 vCPUs (AMD EPYC)."]}